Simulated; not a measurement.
{"material": "amorphous Hf₇₉Al₁₅La₆ oxide", "nominal_atomic_percent": {"Al": 5.18, "Hf": 27.29, "La": 2.07, "O": 65.46}, "how_its_cells_were_made": "The learned potential PET-MAD-S 1.6 cooled 6 melts of about 100 atoms (starting temperature 4200 to 4500 K) at 93 to 290 K/ps, with its pressure corrected to DFT's, to 45% of their starting temperature, and then to 300 K in a few ps. VASP, in r²SCAN+rVV10 without spin, then relaxed each glass's atoms and volume at 0 K. Springs kept the hot anions from pairing. So fast a quench leaves more disorder than a real glass has, and the composition may really crystallise or unmix.", "cell": "Number 6 of 6. One cell's values scatter about the glass's.", "atoms_in_the_cell": {"Al": 5, "Hf": 27, "La": 3, "O": 66}, "structure": {"method": "A learned potential's quench, last relaxed in r²SCAN+rVV10 by our DFT code.", "cubic_cell_side_angstrom": 10.747, "positions_angstrom": {"Al": [[2.58, 2.73, 8.53], [1.02, 3.12, 6.22], [1.42, 6.45, 4.66], [2.07, 7.8, 7.7], [10.72, 6.86, 10.41]], "Hf": [[7.37, 6.61, 4.8], [9.33, 4.29, 5.01], [6.72, 2.4, 4.37], [2.12, 8.14, 1.76], [2.35, 0.08, 6.58], [3.08, 2.81, 0.87], [7.78, 4.74, 1.98], [7.63, 9.84, 3.72], [5.71, 3.62, 9.43], [5.82, 1.23, 1.62], [9.67, 7.84, 2.35], [5.99, 0.24, 7.22], [9.04, 1.82, 1.76], [7.92, 5.88, 9.69], [5.63, 7.77, 8.07], [4.43, 4.65, 3.55], [8.29, 2.28, 7.71], [10.54, 3.2, 10.12], [7.38, 9.45, 10.59], [4.47, 8.02, 5.05], [0.36, 0.25, 4.07], [0.55, 5.49, 7.79], [5.6, 7.86, 1.83], [0.78, 3.44, 3.02], [4.0, 5.21, 6.85], [3.47, 6.24, 10.16], [3.5, 10.69, 3.47]], "La": [[0.39, 10.32, 10.0], [3.95, 10.41, 9.94], [9.33, 8.89, 7.15]], "O": [[2.29, 9.49, 0.38], [3.86, 7.04, 1.22], [3.24, 6.32, 4.46], [5.78, 9.07, 6.47], [2.42, 1.73, 9.98], [6.7, 4.81, 0.19], [0.5, 4.99, 4.34], [4.09, 3.5, 8.11], [2.3, 1.04, 4.63], [0.36, 10.31, 5.98], [1.33, 3.92, 8.93], [5.74, 1.36, 5.65], [9.04, 9.46, 9.53], [2.1, 4.52, 6.43], [1.11, 3.44, 0.95], [6.18, 9.67, 8.97], [0.79, 7.35, 3.22], [7.19, 2.73, 2.16], [3.9, 8.67, 3.0], [5.17, 5.72, 8.63], [10.0, 5.29, 9.42], [4.01, 0.47, 7.72], [1.93, 9.52, 8.08], [7.33, 4.48, 4.19], [5.71, 6.47, 5.98], [8.96, 3.57, 0.56], [1.04, 7.09, 6.3], [7.65, 0.52, 0.9], [0.04, 8.38, 0.79], [5.07, 2.12, 10.74], [5.06, 2.82, 3.05], [9.7, 9.7, 3.25], [2.42, 6.14, 8.41], [7.76, 8.75, 1.96], [5.78, 0.15, 3.37], [8.27, 1.05, 3.75], [9.97, 1.99, 8.61], [0.18, 1.55, 2.57], [4.75, 4.1, 5.38], [1.77, 1.91, 7.21], [10.23, 1.33, 0.24], [8.89, 6.02, 5.91], [3.63, 1.03, 1.76], [9.47, 3.74, 2.93], [0.27, 7.49, 8.71], [8.6, 6.32, 3.13], [3.69, 7.46, 6.89], [1.69, 9.9, 2.99], [6.45, 1.87, 8.52], [3.95, 4.35, 10.7], [2.75, 3.89, 2.74], [9.14, 6.51, 0.61], [3.48, 9.69, 5.34], [6.63, 7.51, 10.74], [0.2, 2.49, 4.83], [1.61, 6.51, 0.29], [8.16, 2.82, 5.81], [6.18, 8.16, 3.85], [7.58, 4.14, 8.59], [10.32, 3.98, 6.83], [4.09, 8.03, 9.39], [5.88, 5.86, 2.64], [8.27, 8.51, 5.11], [8.06, 0.29, 7.1], [5.51, 9.82, 0.92], [7.62, 7.25, 8.25]]}}, "density": {"method": "The volume that VASP's r²SCAN+rVV10 gave after the learned potential's quench.", "known_error": "It was 4% from the measured density (root mean square) in 45 oxide glasses and dense films.", "g_per_cm3": 8.6}, "thermal_conductivity": {"method": "Calculated by the harmonic theory of Allen and Feldman, in r²SCAN+rVV10 without spin, by our plane-wave PAW DFT code. That relaxed the cell's atoms again at its volume, to 0.003 eV/Å, and found its force constants by perturbation theory, at 500 eV and Γ. They were interpolated to 4×4×4 wavevectors, with the long-ranged forces of the Born charges. A mode's diffusivity sums its couplings to the others by the heat flux, and we gave that sum's delta function a Gaussian's standard deviation of 1.2 meV, which is four spacings of the lower half of the modes. The modes have Bose–Einstein statistics, and the structure is frozen at every temperature. Anharmonicity, the long free paths of sound waves, any electrons' heat and a film's interfaces are left out.", "known_error": "It usually reads low, and it failed its check on films. For about 55 bulk oxide glasses at room temperature, it gave a median 0.8 of the measured value, and 0.65 to 1.1 for eight in ten. About a quarter of those were measured as diffusivities, which we multiplied by our own heat capacities. For 19 oxide and nitride films the median was 0.8 too, but that range was 0.5 to 1.6, and it predicted the changes between one laboratory's films no better than assuming none. In–Zn and In–Ga–Zn oxides read 0.45 to 0.75, and no oxide of Hf or Zr could be checked. Other temperatures are nearly unchecked, and the cold values can be much lower still, as Si₃N₄'s was at 100 K.", "at_300_k_w_per_m_k": 0.808, "along_x_y_and_z_at_300_k_w_per_m_k": [0.811, 0.785, 0.826], "by_temperature_w_per_m_k": {"100 K": 0.381, "150 K": 0.533, "200 K": 0.654, "250 K": 0.743, "300 K": 0.808, "400 K": 0.889, "500 K": 0.935, "600 K": 0.963}}, "dielectric_response": {"method": "Perturbation theory in r²SCAN+rVV10 by our DFT code, on a shifted 2×2×2 mesh, with the ions' part from the harmonic modes at Γ. One soft mode can dominate that part in a cell.", "known_error": "These weren't themselves checked against measurements. In 356 oxide cells both constants were a median 2% above those of a method in VASP, whose static constant erred by about 25% against measured oxides. That one was 1.6 to 1.8 times too high for five of nine films with much La or Zr, and only 0.4 to 0.6 of the four highest measured constants, those of Nb₂O₅, SrTa₂O₆, LaLuO₃ and a bismuth borate.", "electronic_dielectric_constant": 4.23, "static_dielectric_constant": 19.5, "mean_born_charges_e": {"Al": 3.0, "Hf": 4.9, "La": 4.42, "O": -2.43}}, "notes_on_the_results": {"remarks": ["1 of the 6 melts showed Bragg peaks at first, and ended amorphous only when cooled again, faster."]}, "run_times": ["r²SCAN+rVV10 relaxation, perturbation theory with a field and Allen–Feldman sums in our DFT code (101 atoms): 852 s on 16 vCPUs (AMD EPYC)."]}